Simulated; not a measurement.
{"formula": "MgAg4Sn", "space_group": "C2/m", "property": "Mössbauer parameters", "of": {"nucleus": "119Sn"}, "method": {"name": "r²SCAN", "program": "dft", "known_error": "In our tests its isomer shifts missed 27 measured ones by 0.12 mm/s on average, and its splittings were typically a quarter off, and too large for tin(II)."}, "notes": ["The parameters are for atoms at rest. Velocities are for the γ ray of 23.87 keV. The splitting has the sign of eQVzz, for the excited level's tabulated quadrupole moment Q of −132 mb (Stone, IAEA, INDC(NDS)-0833, 2021).", "The isomer shift is against CaSnO₃ or SnO₂, from the density at the nucleus by a straight line that is fitted to the measured shifts of 27 sites. How well it ranks similar crystals hasn't been tested.", "Spin–orbit coupling is left out, which can move the gradients at and beside Sn. In our tests it moved some heavy elements' by next to nothing, and Bi's in Bi₂Se₃ by over half.", "Where the asymmetry is near 1, the signs and Vzz's axis say little.", "The remaining notes are on the crystal's structure and ground state.", "r²SCAN puts grey tin, the reference for Sn, about 0.1 eV per atom too far below white tin, the metal (against the real difference in Mehl et al., arXiv:2010.07168). So a metal's formation energy can be about 0.1 eV too high for each Sn atom, as our fit to measured intermetallics also finds, with a wide scatter. That changes its energy above the hull only where elemental Sn is a competing phase."], "values": {"sites": {"Sn": {"isomer_shift_mm_per_s": 2.1, "quadrupole_splitting_mm_per_s": -0.35, "Vzz_1e21_V_per_m2": 3.67, "asymmetry": 0.94, "Vzz_axis": "along b"}}}, "structure": {"cell": {"a": 9.244, "b": 4.141, "c": 6.076, "beta": 106.95}, "sites": [["Mg", "2a", 0, 0, 0], ["Ag", "4i", 0.3312, 0, 0.6752], ["Ag", "4i", 0.3341, 0, 0.1551], ["Sn", "2c", 0, 0, 0.5]], "relaxed_in": "r²SCAN", "starting_structure": "a calculated one from the Alexandria database"}, "ground_state": {"method": "r²SCAN", "program": "dft", "energy_above_hull_meV_per_atom": 29, "magnetic_order": "none"}, "notes_on_the_results": {"notes": ["By Löwdin's projections, Sn's valence shell holds 1.71 s and 3.49 p electrons, of which the p orbital along the axis of Vzz holds 1.10 electrons, and the two across it 1.20 each on average. These counts move charge from anions to cations, so they compare only between sites with like neighbours, and to about 0.03 electron. In our tests an imbalance of under 0.2 electron followed the gradient poorly. In a few test crystals an s electron was worth about +3.6 mm/s of shift, and a p electron −0.4."]}, "run_times": {"this_property": ["r²SCAN single point with electric field gradients, 2 runs (6 atoms): 18 s (1,944 k-points) and 37 s (3,840 k-points) on 16 vCPUs (AMD EPYC).", "r²SCAN single point (6 atoms, 864 k-points): 43 s on 4 vCPUs (AMD EPYC).", "Together these used 18 vCPU-minutes."]}}